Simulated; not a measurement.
{"formula": "HoB4", "space_group": "P4/mbm", "property": "Seebeck coefficient against doping and temperature", "of": {"carriers": "electrons"}, "method": {"name": "Boltzmann equation at a constant relaxation time, on r²SCAN's bands with spin–orbit coupling", "program": "VASP 6.6.1 and BoltzTraP2 26.3.1", "known_error": "In our tests on six undoped semimetals at 300 K, it had the wrong sign in four, and missed the measured coefficients by 9 to 177 μV/K. In later tests with our DFT code on ScAs and WSi₂, whose bands overlap by over 1 eV, it had the right signs, and missed their small coefficients by up to 7 μV/K. Our only test on a doped crystal whose bands overlap by over 0.1 eV in r²SCAN was Cu₃SbSe₄, which is really a semiconductor, and there it missed measured coefficients by up to 340 μV/K."}, "notes": ["The bands are VASP's, with its own PAW files, since our DFT code can't give spin–orbit coupling with the PAW files that we made to hold 4f in the core. So their gap without the coupling can differ from the ground state's.", "Each mass is that of one parabolic band with as many electrons and the same conductivity or Seebeck coefficient. Those are of the electrons alone, and count the undoped crystal's own among them.", "The values without an axis are for grains of all orientations side by side.", "While one sign of carrier conducts, the coefficient depends on how the relaxation time changes with energy, and not on its length. The second set of values has scattering in proportion to the density of states, which in doped crystals missed measurements by more, nearly always falling short, and sometimes had the wrong sign. Among undoped semimetals it had the measured sign in CoSi, NbP, NbAs, TaAs and ScAs, but on r²SCAN's bands not in Fe₂VAl.", "Doping only moves the Fermi level in the static crystal's bands, which is crude at 10²¹ per cm³. Phonon drag and polarons are left out, and whether the crystal can be so doped or so heated isn't calculated.", "The remaining notes are on the crystal's structure and ground state.", "Ho is calculated as trivalent, with its 4f electrons held in the core, so their moment and levels are left out. Its PAW file is pslibrary's, regenerated with an added f projector that was set by agreement with VASP."], "caution": "Some of these results are doubtful; see the notes after them.", "values": {"net_doping_per_cm3": [1e+18, 1e+19, 1e+20, 1e+21], "seebeck_coefficient_microvolt_per_K": {"300 K": [2, 2, 2, -3], "600 K": [2, 2, 1, -6], "900 K": [2, 2, 1, -8]}, "seebeck_coefficient_with_scattering_by_density_of_states_microvolt_per_K": {"300 K": [2, 2, 2, -6], "600 K": [-3, -3, -3, -7], "900 K": [-6, -6, -6, -8]}, "seebeck_coefficient_by_axis_microvolt_per_K": {"a": {"300 K": [-3, -3, -3, -6], "600 K": [-8, -8, -8, -11], "900 K": [-13, -13, -13, -15]}, "c": {"300 K": [7, 7, 7, 0], "600 K": [11, 11, 11, -1], "900 K": [14, 14, 13, -1]}}, "conductivity_over_relaxation_time_1e18_per_ohm_m_s": {"300 K": [240, 240, 240, 230], "600 K": [240, 240, 240, 240], "900 K": [240, 240, 240, 250]}, "conductivity_over_relaxation_time_by_axis_1e18_per_ohm_m_s": {"a": {"300 K": [170, 170, 170, 180], "600 K": [170, 170, 170, 180], "900 K": [170, 170, 170, 190]}, "c": {"300 K": [370, 370, 360, 340], "600 K": [370, 370, 370, 360], "900 K": [390, 380, 380, 370]}}, "undoped_seebeck_coefficient_microvolt_per_K": {"300 K": 2, "600 K": 2, "900 K": 2}, "undoped_seebeck_coefficient_with_scattering_by_density_of_states_microvolt_per_K": {"300 K": 2, "600 K": -3, "900 K": -6}, "undoped_seebeck_coefficient_by_axis_microvolt_per_K": {"a": {"300 K": -3, "600 K": -8, "900 K": -13}, "c": {"300 K": 7, "600 K": 11, "900 K": 14}}, "undoped_conductivity_over_relaxation_time_1e18_per_ohm_m_s": {"300 K": 240, "600 K": 240, "900 K": 240}, "undoped_conductivity_over_relaxation_time_by_axis_1e18_per_ohm_m_s": {"a": {"300 K": 170, "600 K": 170, "900 K": 170}, "c": {"300 K": 370, "600 K": 370, "900 K": 390}}, "undoped_carriers_of_each_sign_per_cm3": {"300 K": 8.6e+20, "600 K": 9.1e+20, "900 K": 9.9e+20}, "fermi_level_above_the_conduction_band_bottom_eV": {"300 K": [0.52, 0.52, 0.53, 0.62], "600 K": [0.52, 0.52, 0.53, 0.62], "900 K": [0.52, 0.52, 0.53, 0.62]}, "conductivity_mass_in_electron_masses": {"300 K": [0.19, 0.19, 0.19, 0.23], "600 K": [0.2, 0.2, 0.2, 0.23], "900 K": [0.21, 0.21, 0.21, 0.24]}, "seebeck_mass_in_electron_masses": {"300 K": [0.71, 0.71, 0.72, 0.83], "600 K": [0.77, 0.77, 0.78, 0.83], "900 K": [0.81, 0.81, 0.81, 0.83]}, "highest_power_factor_over_relaxation_time_1e10_W_per_m_K2_s": {"300 K": 0.17, "600 K": 0.84, "900 K": 1.6}, "doping_at_that_power_factor_per_cm3": {"300 K": 1e+21, "600 K": 1e+21, "900 K": 1e+21}, "seebeck_coefficient_at_that_power_factor_microvolt_per_K": {"300 K": -3, "600 K": -6, "900 K": -8}, "overlap_of_these_bands_eV": 0.91}, "structure": {"cell": {"a": 7.071, "c": 3.998}, "sites": [["Ho", "4g", 0.1821, 0.6821, 0], ["B", "4e", 0, 0, 0.203], ["B", "4h", 0.4127, 0.9127, 0.5], ["B", "8j", 0.0386, 0.1761, 0.5]], "relaxed_in": "r²SCAN", "starting_structure": "a calculated one from the Materials Project"}, "ground_state": {"method": "r²SCAN", "program": "our DFT code", "energy_above_hull_meV_per_atom": 0, "magnetic_order_without_4f_moments": "none"}, "notes_on_the_results": {"notes": ["The undoped crystal's own electrons and holes change the coefficient by 10 μV/K or more up to 10²¹ per cm³ at 300 K, up to 10²¹ at 600 K and up to 10²¹ at 900 K, and the second set's often at heavier doping and lower temperature too. Those values, of which some even have their sign reversed, hang on the overlap, and on giving electrons and holes the same relaxation time. r²SCAN can close a real gap.", "The bands have an overlap of 0.91 eV, against an overlap of 0.84 eV without spin–orbit coupling. A narrow gap or an overlap can change much with the method, and these results with it. The 4f electrons of Ho are held in the core. That leaves out their moments, which would scatter the carriers, and their levels, which may lie in the gap and trap them.", "Within 0.3 eV of their bottom, the conduction bands have minima at Γ (one valley), at Z (one valley, 0.05 eV higher) and at a point near k = (0.42, 0.42, 0.09) (8 valleys, 0.20 eV higher). Here k is in the reciprocal axes of the conventional cell. Valleys with a barrier of under 15 meV between them count as one.", "BoltzTraP2 interpolated the bands from 646 k-points that symmetry leaves distinct, and misses further points in and around the overlap by about 12 meV.", "If the real crystal has a gap, even HSE06 may leave it too narrow or closed, since the structure was relaxed without one, which can move the bonds that set it.", "The undoped values hang on the overlap, and the coefficient above all on the assumption that electrons and holes have the same relaxation time. At 600 and 900 K the two sets disagree even in its sign, so the bands alone don't settle it.", "The highest power factor is sought among the dopings of 10¹⁷ to 10²¹ per cm³ that give the coefficient the carriers' own sign, and leave the Fermi level within 0.5 eV of the overlap. At 300, 600 and 900 K it is still rising at one of those limits. At 300, 600 and 900 K its coefficient is under 100 μV/K in size, so the carriers' own conduction of heat would leave a poor thermoelectric."]}, "run_times": {"this_property": ["VASP, r²SCAN single point, 2 runs (20 atoms): 46 s (24 k-points, light settings) and 3.8 min (216 k-points) on 4 vCPUs (AMD EPYC).", "VASP, r²SCAN single point with band energies (20 atoms, 216 k-points, bands at 69 k-points): 2.0 min on 16 vCPUs (Intel Xeon).", "VASP, r²SCAN+SOC single point with band energies, 4 runs (20 atoms, 252 k-points): from 13 min (bands at 30 k-points) to 53 min (bands at 263 k-points) on 16 vCPUs, summing to 2.4 h.", "BoltzTraP2, band interpolation and Boltzmann transport (20 atoms, 8 bands, 646 irreducible k-points): 12 s on 4 vCPUs (Intel Xeon).", "BoltzTraP2, band interpolation and search for valleys (20 atoms, 8 bands, 646 irreducible k-points): 11 s on 4 vCPUs (Intel Xeon).", "Together these used 39 vCPU-hours."]}}